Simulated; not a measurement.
{"formula": "PbS", "space_group": "P6_3/mmc", "property": "refractive index and optical absorption", "method": {"name": "r²SCAN+rVV10 by independent particles, moved to HSE06's gap, without excitons, local fields, phonons or spin–orbit coupling", "program": "dft", "known_error": "In our test on PbTe, whose gap spin–orbit coupling nearly closes, this method falsely made it a solar cell of 28% efficiency."}, "notes": ["If p, d or f levels of Pb form a band edge, spin–orbit coupling mixes them, which can shrink the spread between polarisations.", "The onsets share the error of HSE06's gap. In our tests on 56 compounds of Tl, Pb or Bi, HSE06 without spin–orbit coupling missed the measured gap by 0.5 eV on average, and was usually too wide.", "The remaining notes are on the crystal's structure and ground state.", "Without spin–orbit coupling, the gap in r²SCAN+rVV10 of a compound of Pb, Bi or Po can be far wider than the real one, as it is in PbTe and Bi₂Te₃.", "With spin–orbit coupling a gap in r²SCAN+rVV10 is usually too narrow, so it needn't be nearer the real one than the gap without."], "caution": "Some of these results are doubtful; see the notes after them.", "values": {"refractive_index_at_long_wavelengths": 2.97, "electronic_permittivity": 8.87, "refractive_index_at_589_nm": 3.64, "refractive_index_at_589_nm_by_polarisation": {"across c": 3.24, "along c": 4.44}, "birefringence_at_long_wavelengths": 0.485, "birefringence_at_589_nm": 1.2, "abbe_number": null, "onset_of_direct_absorption_at_1_per_μm_eV": 1.95, "onset_above_band_gap_eV": 0.01, "onset_of_direct_absorption_at_10_per_μm_eV": 2.38, "direct_absorption_at_589_nm_per_μm": 4.6, "efficiency_of_an_ideal_solar_cell_0.5_μm_thick_by_direct_absorption_percent": 23.6}, "measured": ["Measured on PbS (Fm-3m): electronic permittivity 17 (infrared refractive index).", "Measured on PbS (Fm-3m): electronic permittivity 17 (298 K).", "Measured on PbS (Fm-3m): electronic permittivity 17.2 (298 K).", "Measured on PbS (galena, Fm-3m): refractive index 4.3 (single crystal, absorbing crystal).", "Measured on PbS (Fm-3m): refractive index 4 (at 1000 nm).", "Measured on PbS (Fm-3m): refractive index 4.1 (bulk).", "Measured on PbS (rock salt, Fm-3m): refractive index 4.1 (300 K).", "Measured on PbS (Fm-3m): refractive index 3.88 (at 413.3 nm).", "Measured on PbS (Fm-3m): refractive index 4.17 (extrapolated to infinite wavelength).", "Measured on PbS (Fm-3m): refractive index 4.3 (at 632 nm, 298 K).", "Measured on PbS (Fm-3m): refractive index 4.19 (at 6000 nm)."], "structure": {"cell": {"a": 4.973, "c": 5.954}, "sites": [["Pb", "2c", "1/3", "2/3", 0.25], ["S", "2d", "1/3", "2/3", 0.75]], "relaxed_in": "r²SCAN+rVV10", "starting_structure": "a calculated one from the Alexandria database"}, "ground_state": {"method": "r²SCAN+rVV10", "program": "dft", "energy_above_hull_meV_per_atom": 154, "magnetic_order": "none"}, "notes_on_the_results": {"notes": ["Spin–orbit coupling takes much of HSE06's gap, so this spectrum, which lacks it, may be far from the real one.", "Every transition is moved up by 0.26 eV, which makes the least direct gap 1.93 eV, as in HSE06. That is also its band gap.", "The transition across r²SCAN+rVV10's least direct gap, at H, is allowed: its Kane energy 2|p|²/m is 2.06 eV, as a mean over polarisations (0.42 across c and 5.3 along c). Several states lie at each end, and the Kane energy is summed over those at one end.", "Some polarisation reaches 1 per μm at 1.93 eV, and at 2.04 eV all of them do, a spread of 0.11 eV. By axis, it is first reached at 2.04 eV across c and 1.93 eV along c.", "Up to 9 eV, the mean ε₂, smoothed by 0.1 eV, has peaks of 8.0 at 2.7 eV, 21 at 3.9 eV and 3.7 at 7.8 eV.", "Light of 589 nm lies above the direct gap, so the index there is the real part of a complex one, which we haven't tested and which can change fast with the wavelength. The mean index rises by 0.4358 from 656 to 486 nm, for an Abbe number of 6.1, which doesn't count, since the crystal absorbs at or near those wavelengths.", "The mean indices, the absorption, its onsets and the efficiency are from n and k averaged over the three principal polarisations, whose permittivities are the eigenvalues of the complex tensor. The electronic permittivity is the mean of those eigenvalues in the static limit, and so needn't be the mean index squared. At 589 nm the three polarisations have indices of 3.24, 3.24 and 4.44, and coefficients 4πk/λ of 1.4, 1.4 and 11 per μm. Where the polarisations differ much, a real film or powder can be far from their mean, depending on its grains' size and orientation.", "Sunlight (AM1.5G) offers 16.1 mA/cm² above the band gap of 1.93 eV, of which a film 500 nm thick on a mirror, with no reflection at its front, absorbs 15.7. With only the radiative loss of a perfect absorber with that gap, a film's efficiency would be 23.6%.", "Spin–orbit coupling, which is left out, narrows the least direct gap by 0.78 eV, and may move the onsets by as much. The absorption at 589 nm could then be much stronger. A solar cell's efficiency could be far from this one.", "The remaining notes are on the crystal's structure and ground state.", "The crystal lies 154 meV per atom above another structure of this formula, a measured one (COD 9013402) in space group Fm-3m."]}, "run_times": {"this_property": ["HSE06 single point with band energies (4 atoms, 100 k-points, bands at 4 k-points): 12 s on 16 vCPUs (AMD EPYC).", "r²SCAN+rVV10 single point with independent-particle optics (4 atoms, 180 k-points, 43 bands, k·p interpolation between the k-points): 12 s on 4 vCPUs (AMD EPYC).", "r²SCAN+rVV10 single point with independent-particle optics (4 atoms, 180 k-points, 1 k-point for the optics, 9 empty bands): 6 s on 4 vCPUs (AMD EPYC).", "Together these used 4.4 vCPU-minutes."]}}